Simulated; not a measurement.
{"formula": "(O2)AuF6", "space_group": "P-1", "property": "refractive index and optical absorption", "method": {"name": "r²SCAN+rVV10 by independent particles, moved to HSE06's gap, without excitons, local fields, phonons or spin–orbit coupling", "program": "dft", "known_error": "We have no test on magnets, and in our tests on 54 other crystals with direct gaps over 1.2 eV, it missed the refractive index measured below the gap by 3% on average."}, "notes": ["Spin–orbit coupling, which is left out, may change the gap and this spectrum.", "The onsets rest on HSE06's gap, which is too narrow in such crystals, and leave out excitons, which lower a real edge and so take back much of that error, or reverse it. In our two tests, that gap lay 0.3 and 0.4 eV above the measured edge of absorption.", "Coordinates of k are in the reciprocal axes of the conventional cell.", "The remaining notes are on the crystal's structure and ground state.", "r²SCAN+rVV10 can choose the wrong magnetic order, or give one to a crystal that really has none."], "caution": "Some of these results are doubtful; see the notes after them.", "structure": {"cell": {"a": 4.805, "b": 4.874, "c": 5.054, "alpha": 87.35, "beta": 79.67, "gamma": 76.44}, "sites": [["Au", "1a", 0, 0, 0], ["O", "2i", 0.3986, 0.491, 0.4614], ["F", "2i", 0.0601, 0.3057, 0.1867], ["F", "2i", 0.2128, 0.0976, 0.6669], ["F", "2i", 0.3528, 0.7671, 0.0817]], "relaxed_in": "r²SCAN+rVV10", "starting_structure": "a calculated one from the Materials Project"}, "values": {"refractive_index_at_long_wavelengths": 2.08, "electronic_permittivity": 4.33, "refractive_index_at_589_nm": 2.44, "refractive_index_at_589_nm_by_polarisation": {"at 48° from b": 1.76, "at 28° from a": 2.08, "at 36° from c": 3.24}, "birefringence_at_long_wavelengths": 0.453, "birefringence_at_589_nm": 1.475, "abbe_number": null, "onset_of_direct_absorption_at_1_per_μm_eV": 1.8, "onset_above_band_gap_eV": 0.06, "onset_of_direct_absorption_at_10_per_μm_eV": 2.06, "direct_absorption_at_589_nm_per_μm": 13, "efficiency_of_an_ideal_solar_cell_0.5_μm_thick_by_direct_absorption_percent": 25.9}, "ground_state": {"method": "r²SCAN+rVV10", "program": "dft", "energy_above_hull_meV_per_atom": 5, "magnetic_order": "ferromagnetic", "kind_of_order_is_decided_in_this_method": false}, "notes_on_the_results": {"notes": ["Every transition is moved up by 1.27 eV, which makes the least direct gap 1.80 eV, as in HSE06. The band gap in HSE06 is 1.74 eV, and without a phonon or the flip of a spin nothing is absorbed between the two.", "The transition across r²SCAN+rVV10's least direct gap, at a point near k = (0.05, 0.48, 0.38), is forbidden or nearly so: its Kane energy 2|p|²/m is under 0.01 eV. No transition at that point up to 3.0 eV higher has a mean Kane energy of 1 eV.", "The polarisations' onsets lie close together: their spread, from where one reaches 1 per μm to where all do, is 0.03 eV.", "Up to 9 eV, the mean ε₂, smoothed by 0.1 eV, has 5 peaks, of which the lowest in energy and the most prominent are 3.0 at 2.3 eV, 2.8 at 3.1 eV, 4.3 at 5.9 eV and 13 at 7.3 eV.", "Light of 589 nm lies above the direct gap, so the index there is the real part of a complex one, which we haven't tested and which can change fast with the wavelength. The mean index doesn't rise from 656 nm to 486, where it is 2.63 and 1.84, so it has no Abbe number.", "Sunlight (AM1.5G) offers 21.5 mA/cm² above the band gap of 1.74 eV, of which a film 500 nm thick on a mirror, with no reflection at its front, absorbs 19.6 by direct transitions. With only the radiative loss of a perfect absorber with that gap, a film's efficiency would be 25.9%. That is as uncertain as the absorption near the edge.", "The shift exceeds the gap that it corrects, so the strength of the absorption near the edge is uncertain. Where that absorption is strong, the index is uncertain too, even at long wavelengths. In a magnet one shift for all transitions is crude, and those within an ion's own shell, which colour many such crystals, are missing. Local fields, which are strong in a molecule or a molecular ion, would lower the index most along its bonds, and can halve the birefringence. If p, d or f levels of Au form a band edge, spin–orbit coupling mixes them, which can brighten a weak or forbidden transition, though not one that parity forbids.", "The remaining notes are on the crystal's structure and ground state.", "Started from a learned potential's guess instead, DFT relaxes the crystal into another form, with space group P-1 and 12.65 Å³ per atom, which is 5 meV per atom lower.", "The crystal lies 5 meV per atom above another structure of this formula, one from the Materials Project in space group P-1 too, with much the same sites.", "The magnetic order is undecided, since the lowest states are too close to rank with confidence.", "The gap depends on the order: in r²SCAN+rVV10 and on the same k-points, another state, with opposed spins and no net moment, has a gap that is 0.06 eV wider.", "In r²SCAN+rVV10, a gap as narrow as this crystal's is often half the real one, or less."]}, "run_times": {"this_property": ["HSE06 single point with band energies (9 atoms, 64 k-points, bands at 4 k-points, spin-polarised): 27 s on 16 vCPUs (AMD EPYC).", "r²SCAN+rVV10 single point with independent-particle optics (9 atoms, 384 k-points, 63 bands, k·p interpolation between the k-points, spin-polarised): 36 s on 16 vCPUs (AMD EPYC).", "r²SCAN+rVV10 single point with independent-particle optics (9 atoms, 384 k-points, 1 k-point for the optics, 12 empty bands, spin-polarised): 39 s on 16 vCPUs (AMD EPYC).", "Together these used 27 vCPU-minutes."]}}